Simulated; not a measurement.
{"formula": "CuSeO4·H2O", "space_group": "P-1", "property": "lattice thermal conductivity", "of": {"temperature_K": 300}, "method": {"name": "the phonons' Boltzmann equation with three-phonon, four-phonon and isotope scattering but none by spins, and wave-like tunnelling between branches, on forces from r²SCAN", "program": "The DFT code, and phono3py 4.13, with our own scripts for the force constants, the four-phonon rates and the isotopes' scattering", "known_error": "In our test of r²SCAN near 300 K on 44 crystals that are bonded in three dimensions, it lay typically 13% above single crystals' measured values and 50% above polycrystals', and one in ten was off by a factor of 2. None of those was a metal or a magnet, or held hydrogen. Our first tests had four-phonon rates from the quartic constants alone. With this record's method, on r²SCAN's or r²SCAN+rVV10's forces from the DFT code, 68 crystals' conductivities near 300 K lay a median of 12% above their measured values, and missed them by a factor of 1.3 on average. Most of those have no molecular ion."}, "notes": ["The conductivity is a mean over directions, for the perfect lattice as it is at 0 K, whether or not that survives to this temperature.", "The force constants were fitted to the forces in 70 randomly displaced supercells, with Born charges found by perturbation theory with PBEsol+U, on the crystal as relaxed in that, with a U of 7 eV on Cu.", "The forces are those of the antiferromagnetic state that was calculated, at 0 K. Heat that the spins carry is left out, and so is their scattering of phonons. That scattering would lower the lattice's part, above all where the spins are disordered. In our test at 300 K, MnF₂, MnO and MnTe, and NiO and Fe₂O₃ with a U, came out at 0.7 to 1.4 times their measured conductivities, but Cr₂O₃ at 3.4 times.", "The strongest bonds set the cubic forces' share, which says little of a loosely held atom.", "The carriers' medians are weighted by the heat that each mode carries, and that of the free path needn't be the product of the other two. These medians follow whichever modes still carry the heat, so more scattering can raise them.", "The carriers' speed along a direction is only its part that way, and the figures that name no direction are of the mean.", "Branches are counted from the lowest at each wavevector.", "The phonons' mesh has 315 wavevectors, and a listed mode's share of the heat is that of all its equivalent wavevectors together. The modes nearest Γ also stand for the longer waves that the mesh misses, so their shares, and those of the lowest frequencies, depend on the mesh.", "Tunnelling between branches is in the conductivity, and is left out of the shares of the heat and of the medians.", "Hydrogen's zero-point motion is large, and its effect on the force constants is left out. In our test, r²SCAN gave LiH 1.5 times its measured conductivity, and NaH 3 times a pressed pellet's.", "An element's sites are numbered in the order in which the structure lists them.", "The heat capacity and the diffusivity too are the vibrations' alone.", "Wavevectors q are in the reciprocal axes of the conventional cell.", "The remaining notes are on the crystal's structure and ground state.", "r²SCAN can choose the wrong magnetic order, or give one to a crystal that really has none."], "caution": "The crystal's structure or ground state is in some doubt; see the notes after the results.", "values": {"conductivity_W_per_m_K": 3.2, "conductivity_by_axis_W_per_m_K": {"a": 3.7, "b": 3.1, "c": 3.5}, "principal_conductivities_W_per_m_K": [1.3, 3.4, 4.7], "isotopically_pure_conductivity_W_per_m_K": 3.2, "conductivity_in_100_nm_grains_W_per_m_K": 2.6, "conductivity_by_axis_within_one_100_nm_grain_W_per_m_K": {"a": 3.0, "b": 2.5, "c": 2.8}, "frequency_below_which_heat_is_carried_in_100_nm_grains_cm-1": {"50%": 65, "90%": 195}, "percent_of_heat_by_the_lowest_three_branches_in_100_nm_grains": 64, "lattice_thermal_diffusivity_mm2_per_s": 1.3, "isochoric_heat_capacity_MJ_per_m3_K": 2.43, "heat_carriers": {"median_free_path_nm": 16, "median_speed_km_per_s": 2.3, "median_lifetime_ps": 6.1, "percent_of_heat_capacity_that_carries_half_the_heat": 1.2}, "heat_carriers_along_the_best_direction": {"median_speed_km_per_s": 2.0, "median_lifetime_ps": 6.1, "percent_of_heat_capacity_that_carries_half_the_heat": 0.8}, "heat_carriers_along_the_worst_direction": {"median_speed_km_per_s": 1.3, "median_lifetime_ps": 6.4, "percent_of_heat_capacity_that_carries_half_the_heat": 0.73}, "frequency_below_which_heat_is_carried_cm-1": {"50%": 57, "90%": 163}, "percent_of_heat_by_frequency_cm-1": {"0 to 50": 45, "50 to 100": 33, "100 to 150": 10, "150 to 200": 4, "200 to 250": 2, "250 to 300": 2, "over 300": 3}, "percent_of_heat_by_branch": {"1": 18, "2": 29, "3": 24, "4": 4, "5": 3, "6": 3, "7 to 54": 18}, "modes_that_carry_the_most_heat": [{"branch": 3, "at": "q = (0, 0, 1/5)", "equivalent_wavevectors": 2, "frequency_cm-1": 42, "speed_km_per_s": 5.0, "lifetime_ps": 14, "percent_of_heat": 3.2}, {"branch": 3, "at": "q = (1/9, 0, 0)", "equivalent_wavevectors": 2, "frequency_cm-1": 39, "speed_km_per_s": 4.8, "lifetime_ps": 18, "percent_of_heat": 3.0}, {"branch": 3, "at": "q = (0, 1/7, 0)", "equivalent_wavevectors": 2, "frequency_cm-1": 40, "speed_km_per_s": 5.2, "lifetime_ps": 12, "percent_of_heat": 2.9}, {"branch": 2, "at": "q = (1/9, 0, 0)", "equivalent_wavevectors": 2, "frequency_cm-1": 23, "speed_km_per_s": 3.1, "lifetime_ps": 34, "percent_of_heat": 2.5}, {"branch": 3, "at": "q = (1/9, 0, −1/5)", "equivalent_wavevectors": 2, "frequency_cm-1": 49, "speed_km_per_s": 5.3, "lifetime_ps": 9.6, "percent_of_heat": 2.5}, {"branch": 2, "at": "q = (1/9, 0, −1/5)", "equivalent_wavevectors": 2, "frequency_cm-1": 30, "speed_km_per_s": 3.1, "lifetime_ps": 22, "percent_of_heat": 1.9}, {"branch": 3, "at": "q = (1/9, −1/7, 0)", "equivalent_wavevectors": 2, "frequency_cm-1": 47, "speed_km_per_s": 4.5, "lifetime_ps": 11, "percent_of_heat": 1.8}, {"branch": 2, "at": "q = (1/9, −1/7, 0)", "equivalent_wavevectors": 2, "frequency_cm-1": 29, "speed_km_per_s": 3.0, "lifetime_ps": 22, "percent_of_heat": 1.7}], "heat_capacity_weighted_anharmonic_linewidth_percent_of_frequency": 3.0, "cubic_forces_at_classical_thermal_displacements_percent_of_harmonic": 18, "four_phonon_percent_of_heat_carrying_phonons_scattering": 12, "tunnelling_percent_of_conductivity": 11}, "structure": {"cell": {"a": 5.1, "b": 5.562, "c": 7.463, "alpha": 103.17, "beta": 106.22, "gamma": 98.03}, "sites": [["Cu", "1a", 0, 0, 0], ["Cu", "1h", 0.5, 0.5, 0.5], ["H", "2i", -0.0277, 0.3287, 0.3346], ["H", "2i", 0.0906, 0.522, 0.2331], ["Se", "2i", 0.4312, 0.1269, 0.7695], ["O", "2i", 0.1302, 0.3836, 0.2899], ["O", "2i", 0.2197, 0.8082, 0.1532], ["O", "2i", 0.3043, 0.8395, 0.6255], ["O", "2i", 0.3251, 0.1794, 0.9623], ["O", "2i", 0.3316, 0.3372, 0.6557]], "relaxed_in": "r²SCAN", "starting_structure": "a measured one from the Crystallography Open Database"}, "ground_state": {"method": "r²SCAN", "program": "dft", "energy_above_hull_meV_per_atom": 0, "magnetic_order": "antiferromagnetic"}, "notes_on_the_results": {"notes": ["The isotopes' scattering is by Tamura's formula, with each atom's density of modes from our own sum over 18,518 wavevectors, in place of phono3py's widths.", "The four-phonon rates are our own sum of the golden rule. Beside the quartic constants, their amplitude has the cubic ones in second order, which cancel much of the quartic term where stiff bonds swing.", "Resonances, which the three-phonon rates already count, are subtracted from the four-phonon ones, and a rate that then falls below zero is set to zero.", "The direction of the lowest principal value lies 36° from the normal to a and c.", "The conductivity would be 13% higher without four-phonon scattering, and unchanged in the relaxation-time approximation.", "Our own correction for the longest sound waves, which phono3py's mesh samples poorly, gives 14% of the conductivity.", "The grains' walls are taken to scatter every phonon. The conductivity in grains includes 0.36 W/(m K) of tunnelling, which was calculated again with the walls' scattering added to the modes' widths. The values by axis within one grain include tunnelling.", "Tunnelling isn't calculated again for the mean values without four-phonon scattering and with one isotope of each element, but is held at 0.36 W/(m K).", "By the fitted force constants, the lowest optical mode at Γ is 63 cm⁻¹, with 65% of its kinetic energy on O (32% on O5 and 19% on O3) and 33% on Se; and the lowest mode of the waves that double the cell, at q = (0, 0, 1/2), is 46 cm⁻¹, moving the atoms mostly along a, with 41% of its kinetic energy on Se, 38% on O (15% on O4 and 10% on O2) and 20% on Cu (20% on Cu1). A mode can be low because its atoms are heavy, so these shares needn't show which atom is held most loosely.", "A separate calculation of its harmonic spectrum, by frozen waves, found no imaginary mode at its own wavevectors.", "The remaining notes are on the crystal's structure and ground state.", "Without a U, the gap in r²SCAN of a compound with moments on an open d shell can be several times too narrow."]}, "run_times": {"this_property": ["Drawing of randomly displaced supercells: 5 s on 4 vCPUs (Intel Xeon).", "r²SCAN single point, 74 runs (spin-polarised): from 21 s (108 atoms, 6 k-points) to 2.8 min (180 atoms, 9 k-points) on 16 vCPUs, summing to 78 min.", "PBEsol+U single point, 3 runs (36 atoms, spin-polarised): from 9 s (24 k-points) to 45 s (120 k-points) on 16 vCPUs (AMD EPYC), summing to 64 s.", "PBEsol+U search for the lowest filling of the orbitals (36 atoms, 8 k-points, spin-polarised, light settings): 26 s on 4 vCPUs (AMD EPYC).", "PBEsol+U relaxation (36 atoms, 24 k-points, spin-polarised, 13 steps): 30 s on 16 vCPUs (AMD EPYC).", "PBEsol+U single point with band energies, 2 runs (36 atoms, 120 k-points, spin-polarised): 51 s (bands at 52 k-points) and 68 s (bands at 114 k-points) on 16 vCPUs (AMD EPYC).", "PBEsol+U DFPT permittivity and Born charges with their ground state (36 atoms, 60 k-points, further k-points of its own for the field's response, spin-polarised): 2.3 min on 16 vCPUs (AMD EPYC).", "phono3py and our own script, phonon Boltzmann transport with three-phonon scattering and randomly sampled four-phonon processes, after a fit of force constants to given forces (18 atoms, 315 three-phonon q-points): 26 min on 16 vCPUs (AMD EPYC).", "Together these used 29 vCPU-hours."]}}